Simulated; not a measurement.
{"formula": "As2S3", "space_group": "P2_1/c", "property": "sound speeds, the Debye temperature, and rough estimates of the thermal conductivity", "method": {"name": "Christoffel's equation for sound, starting from the crystal as relaxed in AM05", "program": "VASP 6.6.1", "in_general": "The elastic constants, from strained cells in the ground state's own method, give the speeds and the Debye temperature. Cahill's model gives the conductivity of a glass, and Slack's formula a rough one for the crystal, with no scattering calculated and the anharmonicity guessed from Poisson's ratio. In our test on 51 measured crystals, with r²SCAN's elastic constants, Slack's was typically off by a factor of 2.6, either way. The ground state's own program gives the stresses. Our own scripts fit the elastic constants to them, and apply the published formulas."}, "caution": "Some of these results are doubtful; see the notes after them.", "structure": {"cell": {"a": 4.406, "b": 15.924, "c": 12.118, "beta": 111.32}, "sites": [["As", "4e", -0.036, 0.2926, 0.2022], ["As", "4e", 0.2507, 0.2078, -0.0116], ["S", "4e", 0.1869, 0.7315, 0.1547], ["S", "4e", 0.0406, 0.1682, 0.127], ["S", "4e", 0.5231, 0.6679, 0.9363]], "relaxed_in": "AM05", "starting_structure": "a measured one from the Crystallography Open Database"}, "values": {"longitudinal_sound_speed_of_a_polycrystal_in_km/s": null, "shear_sound_speed_of_a_polycrystal_in_km/s": null, "Debye_mean_of_the_sound_speeds_in_km/s": null, "highest_sound_speed_in_any_direction_in_km/s": null, "lowest_sound_speed_in_any_direction_in_km/s": null, "acoustic_impedance_of_a_polycrystal_in_MRayl": null, "Debye_temperature_from_the_elastic_constants_in_K": null, "least_lattice_thermal_conductivity_at_300_K_by_Cahill's_model_in_W/(m_K)": null, "lattice_thermal_conductivity_at_300_K_by_Slack's_formula_in_W/(m_K)": null}, "notes_on_the_results": {"notes": ["Sound, from the elastic constants by VASP's AM05: there are no speeds to give.", "Stiffness: a strain of about 1% moves atoms by up to 0.63 Å, too far for the stresses to be taken as linear in it, so there are no reliable elastic constants. The crystal is very soft along that motion, or unstable. Atoms of the site S2 move furthest, one of them roughly along c, under the strain ε₂ = −1%, ε₄ = +1.5% (x along a and y in the plane of a and b).", "A linear fit to the stresses all the same gives, in GPa, C₁₁ = 7.8, C₁₂ = 0.0, C₁₃ = 9.8, C₂₂ = 0.2, C₂₃ = 0.2, C₃₃ = 42.4, C₄₄ = 0.0, C₅₅ = 12.7, C₆₆ = 0.0, C₁₅ = 2.8, C₂₅ = 2.8, C₃₅ = 2.8, C₄₆ = 0.0 (atoms relaxed under strains of about 1%, x along a and y in the plane of a and b). By those the crystal would be mechanically unstable. These numbers may be far off, and don't count as results."], "on_the_method": {"caveats": ["Its layers, chains or molecules are all but unbound in this functional, so its volume probably depends on where the relaxation stopped."]}}, "run_times": {"this_calculation": ["The learned potential PET-OMat, finite-difference Hessian to precondition DFT's relaxation, 8 runs (20 atoms): 9 to 15 s each on 4 vCPUs (AMD EPYC), summing to 1.7 min.", "VASP, AM05 relaxation in a fixed cell for the elastic constants, 7 runs (20 atoms, 24 k-points): from 10 min (5 steps) to 1.9 h (26 steps) on 32 vCPUs, summing to 6.7 h.", "VASP, AM05 relaxation in a fixed cell for the elastic constants, unconverged (20 atoms, 24 k-points, 26 steps): 2.2 h on 32 vCPUs (AMD EPYC).", "VASP, AM05 single point for the elastic constants (20 atoms, 24 k-points): 4.1 min on 32 vCPUs (AMD EPYC).", "Together these used 288 vCPU-hours."]}}